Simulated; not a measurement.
{"formula": "CsNaTiO3", "space_group": "Cmcm", "property": "relaxed structure and formation energy", "method": {"name": "r²SCAN", "program": "dft", "known_error": "On oxides and halides in our tests, it missed measured formation enthalpies by 0.07 eV per atom and volumes by 1% on average. Its competing phases and elements may have used any of our builds. Put on one zero, their energies agreed within 0.13 meV per atom in nine of ten, but about one magnetic run in fifty ended in another state."}, "notes": ["A learned potential took the relaxation's first steps, and DFT finished it. No distortion of lower symmetry was looked for, except any that an order of spins or orbitals brings, so the crystal may be unstable against one.", "The hull is built from a list of measured and predicted phases of these elements, in the same method. Most of those were relaxed by a learned potential and then loosely by DFT, which in a few left the potential's cell as it was.", "In our tests the cohesive energies of 22 transition metals missed by 0.4 eV per atom on average, and a compound carries its elements' errors in proportion.", "A label such as O1 counts that element's sites, in the structure's order.", "The formation energy is relative to bcc Cs, bcc Na, ω-Ti (lower in r²SCAN than its usual form) and O₂ molecules.", "Our list of phases has no other structure of this formula, so none was compared.", "In a wide-gap oxide of Ti, V, Nb, Ta, Mo or W, the gap in r²SCAN is typically 0 to 15% below the measured edge of absorption, by our tests."], "values": {"formation_energy_eV_per_atom": -2.644, "energy_above_hull_meV_per_atom": 0, "cohesive_energy_eV_per_atom": 5.14, "band_gap_eV": 3.94, "gap_is_direct": false, "least_direct_gap_eV": 4.0, "density_g_per_cm3": 4.41, "volume_Å3_per_atom": 15.79, "magnetic_order": "none", "dimensions_of_bonding": 3, "is_polar": false, "nearest_neighbours_Å": {"Ti–O": 1.75, "Na–O": 2.38, "Cs–O": 2.9}, "neighbours": {"Cs": "8 O (2 at 2.90, 2 at 3.02 and 4 at 3.42 Å) and 3 Na (2 at 3.33 and 1 at 3.42 Å) [4 more O at 3.55 Å]", "Na": "5 O (4 at 2.38 and 1 at 2.49 Å) [distorted NaO₅ square pyramid]", "Ti": "5 O (1 at 1.75 and 4 at 1.97 Å) [TiO₅ square pyramid]", "O1": "1 Ti at 1.75 Å, 1 Na at 2.49 Å and 4 Cs (2 at 2.90 and 2 at 3.02 Å)", "O2": "2 Ti at 1.97 Å (100° apart), 2 Na at 2.38 Å and 2 Cs at 3.42 Å"}, "shortest_distances_of_other_pairs_Å": {"Ti–Ti": 3.02, "Na–Na": 3.26, "Na–Ti": 3.3, "Cs–Ti": 3.55}, "lowest_mixture_of_other_formulas": [{"formula": "Cs2TiO3", "space_group": "Cmce", "share_of_atoms": 0.5, "formation_energy_eV_per_atom": -2.618, "structure_is_by_analogy": true}, {"formula": "Na2TiO3", "space_group": "C2/c", "share_of_atoms": 0.5, "formation_energy_eV_per_atom": -2.663, "structure_is_from": "Alexandria"}], "energy_above_that_mixture_meV_per_atom": -4}, "structure": {"cell": {"a": 6.007, "b": 11.207, "c": 5.627}, "sites": [["Cs", "4c", 0, 0.2317, 0.25], ["Na", "4c", 0, 0.9265, 0.25], ["Ti", "4c", 0, 0.5484, 0.25], ["O", "4c", 0, 0.7045, 0.25], ["O", "8e", 0.2885, 0, 0]], "relaxed_in": "r²SCAN", "before_relaxation": {"source": "a calculated one from the Materials Project", "space_group": "Cmcm", "cell": {"a": 6.075, "b": 11.394, "c": 5.671}, "sites": [["Cs", "4c", 0, 0.2323, 0.25], ["Na", "4c", 0, 0.9262, 0.25], ["Ti", "4c", 0, 0.5489, 0.25], ["O", "4c", 0, 0.7042, 0.25], ["O", "8e", 0.2893, 0, 0]]}}, "notes_on_the_results": {"notes": ["Through its 5 O, Na shares edges with 2 Na and 2 Ti, and corners with 5 Ti. Through its 5 O, Ti shares edges with 2 Na and 2 Ti, and corners with 5 Na. That count leaves out Cs.", "The relaxed crystal is itself among the listed phases, one from the Materials Project, and the Materials Project or the COD lists a sample in its space group.", "No moments survive from a start with parallel spins.", "The band gap is indirect, from the zone-boundary point k = (0, 1, 0) to Γ. The least direct gap lies at Γ. Here k is in the reciprocal axes of the conventional cell."]}, "run_times": {"relaxation_and_ground_state": ["r²SCAN single point, 2 runs (12 atoms): 8 s (192 k-points) and 11 s (48 k-points, spin-polarised) on 4 vCPUs.", "r²SCAN relaxation (12 atoms, 48 k-points, 6 steps): 16 s on 4 vCPUs (Intel Xeon).", "r²SCAN single point with band energies, 2 runs (12 atoms, 48 k-points): 7 s (bands at 8 k-points) and 13 s (bands at 76 k-points) on 4 vCPUs (AMD EPYC).", "Together these used 3.7 vCPU-minutes."]}}